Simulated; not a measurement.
{"subject": "Segregation of Cl to the coincidence interface of Ru(0001) with N-terminated wurtzite AlN(000-1)", "series": ["Guests at the coincidence interface of Ru(0001) with N-terminated wurtzite AlN(000-1), in which the guest changes", "Cl at the interfaces of Ru (hcp), in which the other material or the faces that meet changes"], "method": "Plane-wave PAW r²SCAN, at a cutoff of 510 eV, with no spin–orbit coupling, zero-point energy or entropy. The periodic cell has 156 sites and one guest for every 0.76 nm² of the interface, 9.4 Å from its images. Its size is fixed, and its second interface, whose atoms are held, is 15.0 Å away across the Ru. The learned potential PET-MAD proposed forms at the interface from 50 starts. r²SCAN relaxed 4 of those forms, mostly the likeliest to be lowest. The perfect crystal, in a cell of 96 sites, was searched likewise. The starts had the guest both on sites and in holes, and an atom that it replaces goes to the perfect crystal. A guest beside a vacancy wasn't tried, and a large one may lie lower there. Nor was it tried on the sites of the AlN or inside that, where it may lie lower. Relaxations ran to 0.015 eV/Å, looser than the program's default, on 6 k-points with a Gaussian smearing of 0.25 eV. Each energy is a single point on 31 k-points, at a smearing of 0.15 eV, with a search for lower electronic states, extrapolated to no smearing. In those the program solves a few k-points and interpolates to the rest, which isn't its default, and the search's trials take a coarser mesh. The other cells' meshes are about as dense. The other methods are such single points on r²SCAN's lowest structures, scaled to their own volume of Ru: PBEsol (480 eV, lengths × 0.9954) and RPBE (480 eV, lengths × 1.0116). Neighbours are an element's atoms up to 1.25 times as far as its nearest. A segregation energy is a form's energy less that of the guest's lowest form in the perfect crystal, so a negative one means that the interface binds it. Whether the guest would dissolve or precipitate isn't tested.", "known_errors": "In our tests on 6 cases at interfaces, twice the area moved the lowest segregation energy by 0.04 eV on average (8% of the mean size, and at most 0.11 eV), and the change in the work of separation by 0.07 eV on average (8% of the mean size, and at most 0.18 eV). Harder searches on other potentials found a form over 0.05 eV lower, in the bulk or at the interface, in none of 20 random cases, and on the faces in 4 of 20. None of those tests had a compound wire or SiO2. ", "lab_check": "Too few measurements could be compared to pass or fail our segregation energies at interfaces. Against the only one, a loosely measured enthalpy at Al's interface with Al₂O₃, r²SCAN bound the guest too weakly, by 57% of the measured size.", "clean_interface": {"method": "r²SCAN", "surface_cells_of_wire_and_partner": [4, 3], "angle_between_their_shortest_lattice_vectors_deg": 30.0, "wire_strain_percent": 0, "partner_principal_strains_percent": [0.5, 0.5], "wire_thickness_A": 15.0, "partner_thickness_A": 10.3, "wire_atoms_in_a_full_layer": 12, "wire_atoms_added_at_the_interface": 0, "wires_outer_layers": [{"atoms": 12, "spacing_from_the_partners_first_layer_A": 2.09}], "pairs_across_the_interface": {"Ru-Al": {"shortest_A": 2.83, "within_3.2_A": {"pairs_per_nm2": 11.8, "mean_A": 2.83}}, "Ru-N": {"shortest_A": 2.2, "within_2.6_A": {"pairs_per_nm2": 11.8, "mean_A": 2.2}}}, "work_of_separation_J_m2": 3.52, "work_of_parting_one_layer_within_the_wire_J_m2": 5.36, "found_by": "learned potentials' searches over translations and the number of the wire's atoms, with the lowest forms relaxed in r²SCAN. The orientation and termination were chosen, and the interface was kept sharp."}, "in_the_perfect_crystal": [{"form": "in place of Ru", "r²SCAN": {"site_without_the_guest": {"neighbours": "12 Ru at a mean 2.67 Å", "Voronoi_volume_A3": 13.5}, "guest_off_that_site_A": 0.53, "guest_to_neighbours_A": {"Ru": [2.31, 2.31, 2.31, 2.82, 2.82, 2.82, 2.82, 2.83, 2.83]}, "guest_Voronoi_volume_A3": 14.2, "largest_move_of_the_host_A": 0.08, "guest_Bader_charge_e": -0.48}}], "at_the_interface": [{"form": "in place of Ru, 1.1 Å from the plane (the roomiest site)", "such_places_per_nm2": 3.95, "r²SCAN": {"site_without_the_guest": {"neighbours": "9 Ru at a mean 2.65 Å, 3 N at a mean 2.80 Å and 3 Al at a mean 3.23 Å", "Voronoi_volume_A3": 13.7}, "guest_to_neighbours_A": {"Ru": [2.46, 2.47, 2.48, 2.51, 2.53, 2.54, 2.93, 2.94, 2.96], "N": [2.98, 2.99, 3.0], "Al": [3.39, 3.39, 3.4]}, "guest_Voronoi_volume_A3": 14.0, "largest_move_of_the_host_A": 0.08, "guest_Bader_charge_e": -0.48, "segregation_energy_eV": -2.21}}, {"form": "in place of Ru, 1.0 Å from the plane", "such_places_per_nm2": 11.84, "r²SCAN": {"site_without_the_guest": {"neighbours": "1 N at a mean 2.20 Å, 9 Ru at a mean 2.67 Å and 3 Al at a mean 3.26 Å", "Voronoi_volume_A3": 13.3}, "guest_off_that_site_A": 0.4, "guest_to_neighbours_A": {"Ru": [2.4, 2.41, 2.44, 2.49, 2.75, 2.76, 2.88, 2.89, 2.92], "N": [2.76, 3.21, 3.23], "Al": [2.93]}, "guest_Voronoi_volume_A3": 14.1, "largest_move_of_the_host_A": 0.34, "guest_Bader_charge_e": -0.51, "segregation_energy_eV": -1.76}}, {"form": "in place of Ru, 2.4 Å from the plane (the tightest site)", "such_places_per_nm2": 11.84, "r²SCAN": {"site_without_the_guest": {"neighbours": "12 Ru at a mean 2.65 Å", "Voronoi_volume_A3": 13.2}, "guest_off_that_site_A": 0.73, "guest_to_neighbours_A": {"Ru": [2.24, 2.24, 2.3, 2.57, 2.63]}, "guest_Voronoi_volume_A3": 13.8, "largest_move_of_the_host_A": 0.28, "guest_Bader_charge_e": -0.46, "segregation_energy_eV": 0.03}}], "lowest_form": {"segregation_energy_eV": {"r²SCAN": -2.21, "PBEsol": -2.1, "RPBE": -2.0}, "agreement": "The methods agree on the sign. In r²SCAN, PBEsol and RPBE the interface binds the guest. They span 0.21 eV, or 10% of the largest."}, "cohesion": {"method": "The cell is parted between its two materials by 13 Å of vacuum, with a dipole correction, and relaxed. The change in the work of separation is the guest's energy on the faces less that in its lowest form at the interface (Rice and Wang's measure), so a positive one strengthens it and a negative one embrittles it. This is ideal brittle parting, with no plasticity, and it matters only as far as the guest gathers there. r²SCAN relaxed 7 forms on the faces, all but one from the potential. The two materials stay joined at the cell's second interface.", "lab_check": "This sort missed its lab check, of the sign of a guest's effect on adhesion. With the guest in the lowest form that counted on either face, r²SCAN (in some cases r²SCAN+rVV10) had the right sign in 12 of 13 cases where it lowers a measured adhesion, and in 6 of 11 where it raises one (3 of 11 before we found values on oxides' faces unsound, and stopped counting them). With the guest kept on the wire's face those were 9 of 13 and 9 of 11. Most of the measurements are loose, and a bare face can be far more reactive than a real one.", "doubts": ["Some of these results are doubtful; see the notes after them."], "with_the_guest_on_the_face_of_the_wire": {"form": "added, 1.9 Å beyond the outermost plane of the face of Ru", "r²SCAN": {"guest_to_neighbours_A": {"Ru": [2.48, 2.48, 2.49]}, "largest_move_of_the_host_A": 0.04, "guest_Bader_charge_e": -0.49, "change_in_work_function_eV": -0.04, "segregation_energy_eV": -6.35}, "change_in_work_of_separation_eV_per_guest": {"r²SCAN": -4.14, "PBEsol": -4.02, "RPBE": -4.04}, "at_this_coverage": {"r²SCAN": {"J_m2": -0.87, "percent_of_the_clean_work": -24.8}}, "agreement": "The methods agree on the sign. In r²SCAN, PBEsol and RPBE it lowers the work of separation of the interface. They span 0.12 eV, or 3% of the largest."}, "with_the_guest_on_the_face_of_the_other_material": {"form": "added, 1.8 Å beyond the outermost plane of the face of AlN", "r²SCAN": {"guest_to_neighbours_A": {"N": [1.79]}, "largest_move_of_the_host_A": 0.16, "guest_Bader_charge_e": -0.07, "change_in_work_function_eV": 0.12, "segregation_energy_eV": -5.06}, "change_in_work_of_separation_eV_per_guest": {"r²SCAN": -2.85, "PBEsol": -2.94, "RPBE": -3.05}, "at_this_coverage": {"r²SCAN": {"J_m2": -0.6, "percent_of_the_clean_work": -17.1}}, "agreement": "The methods agree on the sign. In r²SCAN, PBEsol and RPBE it lowers the work of this parting, which isn't the easiest. They span 0.20 eV, or 7% of the largest."}, "notes_on_the_results": {"doubts": ["In r²SCAN, PBEsol and RPBE, on the faces, the cell without the guest is magnetic, and the guest can change its moments."]}}, "structure": {"about": "The lowest form at the interface, relaxed in r²SCAN, in Å, from the guest outwards. The interface is normal to z.", "cell": [[8.113, 4.684, 0.0], [-8.113, 4.684, 0.0], [0.0, 0.0, 25.293]], "atoms": "Cl 0.00 0.00 0.00; Ru -0.03 -1.60 -1.87; Ru 1.41 0.80 -1.87; Ru -1.38 0.86 -1.87; Ru 1.26 -2.15 0.29; Ru -2.51 0.02 0.28; Ru 1.25 2.19 0.28; Ru -1.46 -2.52 0.28; Ru 2.93 0.02 0.28; Ru -1.47 2.56 0.28; N 0.92 -1.58 2.36; N -1.84 0.01 2.36; N 0.91 1.61 2.35; Al -0.89 -1.53 2.89; Al 1.78 0.02 2.89; Al -0.90 1.56 2.89; Ru 2.69 -1.54 -1.78; Ru -2.69 -1.53 -1.78; Ru 0.00 3.13 -1.78; Ru 0.00 0.02 -3.93; N -1.80 -3.09 2.34; N 3.59 0.01 2.35; N -1.79 3.13 2.35; Ru 1.36 -3.85 -1.81; Ru -4.03 0.78 -1.81; Ru 2.67 3.13 -1.81; Ru -1.32 -3.92 -1.83; Ru 4.07 0.84 -1.83; Al 1.80 -3.11 2.90; Al -3.62 0.02 2.90; Al 1.80 3.14 2.90; Ru -4.14 -2.17 0.27; Ru -4.15 2.21 0.27; Ru 1.36 -2.32 -3.95; Ru -2.71 0.01 -3.95; Ru 1.34 2.37 -3.95; Ru -1.38 -2.34 -3.96; Ru 2.72 0.00 -3.96; Ru -1.35 2.38 -3.96; N -0.90 -1.54 4.80; N 1.79 0.02 4.80; N -0.90 1.57 4.80; N -4.50 -1.56 2.34; N -4.50 1.60 2.34; Ru 5.41 0.02 0.17; Ru -5.41 0.02 0.19; Al 4.51 -1.54 2.89; Al 4.50 1.57 2.89; Al 0.90 -1.55 5.37; Al -1.81 0.02 5.37; Al 0.90 1.58 5.37; Ru 5.36 -1.56 -1.83; N 1.80 -3.12 4.80; N -3.62 0.02 4.80; N 1.81 3.15 4.80; Ru 4.04 -2.33 -3.93; Ru -4.06 -2.31 -3.93; Ru 0.01 -4.68 -3.93; Ru 0.00 -1.55 -6.08; Ru 1.35 0.80 -6.08; Ru -1.36 0.80 -6.08; Al -1.80 -3.10 5.37; Al 3.60 0.02 5.37; Al -1.80 3.14 5.37; Ru 5.41 0.02 -3.93; Ru -5.41 0.02 -3.93; N 4.51 -1.54 4.80; N 4.51 1.57 4.80; Ru 2.70 -1.54 -6.08; Ru -2.71 -1.54 -6.08; Ru 0.00 3.14 -6.08; Al -4.51 -1.55 5.38; Al -4.51 1.58 5.38; Ru 1.35 -3.89 -6.08; Ru -1.35 -3.89 -6.08; Ru 4.06 0.80 -6.08; Ru -4.06 0.80 -6.08; N 0.90 -1.54 7.27; N -1.81 0.02 7.27; N 0.90 1.58 7.27; N -7.23 0.01 2.34; Al 7.20 0.02 2.89; Ru -7.94 0.01 0.27; Al -0.91 -1.55 7.85; Al 1.80 0.02 7.85; Al -0.91 1.58 7.85; N -1.81 -3.11 7.28; N 3.60 0.02 7.28; N -1.81 3.14 7.28; Ru 0.00 0.02 -8.21; Ru 5.40 -1.54 -6.08; Ru -5.41 -1.54 -6.08; Al 1.80 -3.10 7.85; Al -3.61 0.02 7.85; Al 1.80 3.14 7.85; Ru -1.35 -2.32 -8.23; N 7.20 0.02 4.80; Ru 1.35 -2.33 -8.23; Ru 2.69 0.02 -8.23; Ru -2.71 0.02 -8.23; Ru -1.35 2.35 -8.23; Ru 1.36 2.36 -8.23; N -4.51 -1.54 7.28; N -4.51 1.58 7.28; Al -7.22 0.02 5.38; Al 4.50 -1.55 7.85; Al 4.50 1.58 7.85; Ru -0.01 -4.67 -8.23; Ru 4.06 -2.32 -8.22; Ru -4.06 -2.33 -8.22; Ru 5.41 0.02 -8.22; Ru -5.41 0.02 -8.22; N -0.91 -1.55 9.76; N 1.81 0.02 9.76; N -0.91 1.58 9.76; N -7.21 0.02 7.28; N 1.80 -3.10 9.76; N -3.60 0.02 9.76; N 1.80 3.13 9.76; Ru 0.02 -1.54 -10.34; Ru 1.33 0.81 -10.34; Ru -1.36 0.77 -10.34; Al 0.89 -1.53 10.38; Al -1.79 0.02 10.38; Al 0.89 1.56 10.38; Al 7.21 0.02 7.85; Ru 2.70 -1.54 -10.34; Ru -2.71 -1.55 -10.34; Ru 0.00 3.14 -10.34; N 4.50 -1.55 9.76; N 4.50 1.58 9.76; Al -1.82 -3.12 10.38; Al 3.62 0.02 10.38; Al -1.82 3.16 10.38; Ru -1.37 -3.87 -10.34; Ru 4.05 0.78 -10.34; Ru 1.34 -3.91 -10.34; Ru -4.07 0.82 -10.34; Al -4.52 -1.53 10.38; Al -4.52 1.56 10.38; Ru -5.39 -1.54 -10.34; Ru 5.43 -1.54 -10.34; N 7.22 0.02 9.76; Ru 0.00 0.02 -12.44; Al -7.19 0.02 10.38; Ru -1.36 -2.32 -12.41; Ru 2.69 0.01 -12.41; Ru 1.36 -2.33 -12.41; Ru -1.34 2.36 -12.41; Ru -2.71 0.01 -12.41; Ru 1.35 2.37 -12.41; Ru 4.05 -2.31 -12.41; Ru -4.05 -2.33 -12.41; Ru -0.01 -4.68 -12.41; Ru 5.41 0.02 -12.44; Ru -5.41 0.02 -12.44"}, "run_times": ["relaxations with the learned potential PET-MAD, which propose the guest's sites, 3 runs (96 to 156 atoms): 72 to 359 s each on 16 vCPUs (AMD EPYC, Intel Xeon).", "r²SCAN relaxation, 11 runs (96 to 157 atoms): 80 to 788 s each on 8 vCPUs (AMD EPYC, Intel Xeon).", "r²SCAN single point, with a search for lower electronic states, in the DFT code, 2 runs (96 atoms): 664 to 1,435 s each on 8 vCPUs (AMD EPYC, Intel Xeon).", "PBEsol stresses of the perfect crystal, for its lattice, in the DFT code (2 atoms): 13 s on 16 vCPUs (AMD EPYC).", "PBEsol single point, with a search for lower electronic states, in the DFT code, 2 runs (96 atoms): 462 to 578 s each on 8 vCPUs (AMD EPYC).", "RPBE stresses of the perfect crystal, for its lattice, in the DFT code (2 atoms): 13 s on 16 vCPUs (AMD EPYC).", "RPBE single point, with a search for lower electronic states, in the DFT code, 2 runs (96 atoms): 418 to 588 s each on 8 vCPUs (AMD EPYC).", "r²SCAN single point, with a search for lower electronic states, in the DFT code, 4 runs (156 atoms): 572 to 2,251 s each on 16 vCPUs (AMD EPYC, Intel Xeon).", "PBEsol single point, with a search for lower electronic states, in the DFT code, 4 runs (156 to 157 atoms): 29 to 115 s each on one H100.", "PBEsol single point, with a search for lower electronic states, in the DFT code (156 atoms): 506 s on 16 vCPUs (AMD EPYC).", "RPBE single point, with a search for lower electronic states, in the DFT code, 4 runs (156 to 157 atoms): 34 to 158 s each on one H100.", "RPBE single point, with a search for lower electronic states, in the DFT code (156 atoms): 441 s on 16 vCPUs (AMD EPYC).", "r²SCAN relaxation (156 atoms): 1,212 s on 16 vCPUs (AMD EPYC).", "r²SCAN relaxation, 9 runs (156 to 157 atoms): 36 to 71 s each on one H100.", "r²SCAN single point, with a search for lower electronic states, in the DFT code (156 atoms): 125 s on one H200.", "r²SCAN single point, with a search for lower electronic states, in the DFT code, 4 runs (156 to 157 atoms): 135 to 152 s each on one H100.", "PBEsol single point, with a search for lower electronic states, in the DFT code (156 atoms): 87 s on one H200.", "RPBE single point, with a search for lower electronic states, in the DFT code (156 atoms): 95 s on one H200."]}